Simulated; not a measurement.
{"formula": "V6CrRh", "space_group": "Cmmm", "property": "relaxed structure and formation energy", "method": {"name": "r²SCAN", "program": "dft", "known_error": "On magnetic metals in our tests, it missed measured formation enthalpies by 0.08 eV per atom and volumes by 2% on average. Its competing phases and elements may have used any of our builds. Put on one zero, their energies agreed within 0.13 meV per atom in nine of ten, but about one magnetic run in fifty ended in another state."}, "notes": ["A learned potential took the relaxation's first steps, and DFT finished it. No distortion of lower symmetry was looked for, except any that an order of spins or orbitals brings, so the crystal may be unstable against one.", "The hull is built from a list of measured and predicted phases of these elements, in the same method. Most of those were relaxed by a learned potential and then loosely by DFT, which in a few left the potential's cell as it was.", "In our tests the cohesive energies of 22 transition metals missed by 0.4 eV per atom on average, and a compound carries its elements' errors in proportion.", "The states at the Fermi level are averaged over about 0.1 eV.", "A label such as V1 counts that element's sites, in the structure's order.", "The formation energy is relative to bcc V, antiferromagnetic bcc Cr and fcc Rh.", "Our list of phases has no other structure of this formula, so none was compared.", "r²SCAN puts the magnetic metals Cr, Fe and Co too low in energy beside many of their compounds, so one that has been made can seem unstable, most of all where that element is among its competing phases. In our tests, the formation energies of CoSb, Co₂P, Zr₂Co, HfCo₂, FeGe, FeSi and Cr₃Si lay about 0.1 to 0.2 eV per atom above measured ones, but those of Pt's alloys with Cr or Fe (CrPt₃, FePt, FePt₃ and Fe₃Pt) lay about as far below."], "caution": "Some of these results are doubtful; see the notes after them.", "values": {"formation_energy_eV_per_atom": -0.183, "energy_above_hull_meV_per_atom": 23, "cohesive_energy_eV_per_atom": 4.8, "band_gap_eV": 0.0, "states_at_fermi_level_per_eV_per_atom": 0.7, "unenhanced_sommerfeld_coefficient_mJ_per_K2_per_mol_of_atoms": 1.64, "density_g_per_cm3": 7.38, "volume_Å3_per_atom": 12.96, "magnetic_order": "antiferromagnetic", "kind_of_order_is_decided_in_this_method": false, "net_moment_μB_per_formula_unit": 0.0, "dimensions_of_bonding": 3, "is_polar": false, "nearest_neighbours_Å": {"V–Cr": 2.5, "V–V": 2.54, "V–Rh": 2.58}, "neighbours": {"V1": "10 V (4 at 2.54 and 6 at 2.96 Å), 2 Cr at 2.58 Å and 2 Rh at 2.58 Å", "V2": "2 Cr at 2.50 Å, 10 V at 2.54 to 3.10 Å and 2 Rh at 2.58 Å", "V3": "10 V (6 at 2.54, 2 at 2.63 and 2 at 2.96 Å), 2 Cr at 2.95 Å and 2 Rh at 2.97 Å", "Cr": "12 V (4 at 2.50, 4 at 2.58 and 4 at 2.95 Å) and 2 Rh at 2.96 Å", "Rh": "12 V (8 at 2.58 and 4 at 2.97 Å) and 2 Cr at 2.96 Å"}, "lowest_mixture_of_other_formulas": [{"formula": "V7Rh", "space_group": "I4/mmm", "share_of_atoms": 0.75, "formation_energy_eV_per_atom": -0.214, "structure_is_from": "Alexandria"}, {"formula": "V3Rh", "space_group": "Pm-3n", "share_of_atoms": 0.125, "formation_energy_eV_per_atom": -0.365, "structure_is_from": "the Materials Project"}, {"formula": "Cr", "share_of_atoms": 0.125}], "energy_above_that_mixture_meV_per_atom": 23}, "structure": {"cell": {"a": 5.921, "b": 8.476, "c": 4.133}, "sites": [["V", "4e", 0.25, 0.25, 0], ["V", "4h", 0.2381, 0, 0.5], ["V", "4j", 0, 0.2487, 0.5], ["Cr", "2a", 0, 0, 0], ["Rh", "2b", 0.5, 0, 0]], "relaxed_in": "r²SCAN", "before_relaxation": {"source": "a calculated one from the Alexandria database", "space_group": "Cmmm", "cell": {"a": 5.948, "b": 8.513, "c": 4.156}, "sites": [["V", "4e", 0.25, 0.25, 0], ["V", "4h", 0.2374, 0, 0.5], ["V", "4j", 0, 0.2486, 0.5], ["Cr", "2a", 0, 0, 0], ["Rh", "2b", 0.5, 0, 0]]}}, "notes_on_the_results": {"notes": ["The magnetic order is undecided, since the lowest states are too close to rank with confidence. Only some starts reach its moments, and DFT often gives such a metal moments that the real one lacks, so this one's may not be real.", "In its magnetic order, a distortion strains the crystal by up to 0.6%, which is averaged out in the structure that is given."]}, "run_times": {"relaxation_and_ground_state": ["The learned potential PET-OMat, first guess at the structure, which DFT may not use (8 atoms): 7 s on 4 vCPUs (AMD EPYC).", "r²SCAN single point, 24 runs (8 atoms): from 8 s (480 k-points, light settings) to 32 s (420 k-points, spin-polarised, light settings) on 4 vCPUs (AMD EPYC), summing to 8.4 min.", "r²SCAN single point, 16 runs (spin-polarised): from 15 s (16 atoms, 210 k-points, light settings) to 65 s (16 atoms, 256 k-points, light settings) on 16 vCPUs (AMD EPYC), summing to 6.5 min.", "r²SCAN relaxation, 8 runs: from 9 s (8 atoms, 441 k-points, 6 steps) to 3.3 min (16 atoms, 432 k-points, spin-polarised, 12 steps) on 16 vCPUs (AMD EPYC), summing to 6.5 min.", "r²SCAN single point (8 atoms, 420 k-points, spin-polarised, light settings): 2.3 min on 4 vCPUs (AMD EPYC).", "r²SCAN single point (8 atoms, 512 k-points, spin-polarised, light settings): 89 s on 16 vCPUs (AMD EPYC).", "r²SCAN single point with band energies (16 atoms, 432 k-points, bands at 305 k-points, spin-polarised): 82 s on 16 vCPUs (AMD EPYC).", "Together these used 5.0 vCPU-hours."]}}